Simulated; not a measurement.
{"material": "amorphous SiO₂/largely crystalline HfO₂ with an oxide layer of 50% Al and 50% Mg, at 3.6×10¹⁴ cations/cm²", "family": "thinner and thicker dipole layers between amorphous silica and largely crystalline hafnia", "design": {"dopant": "Mg", "codopant": "Al", "share": 50, "cations": 4}, "added_cations_1e14_per_cm2": {"Al": 1.81, "Mg": 1.81}, "method": "Learned potentials made this structure. NEP89 quenched the two films, and PET-MAD relaxed them, and then, with every mass set to 25 u, melted the middle of the stack at 5000 K, held it at 3200 K for 4.5 ps, cooled it to 1400 K in 9 ps and then to 100 K, and relaxed it. r²SCAN at 500 eV (PAW, Γ point, dipole correction) then relaxed it for up to 12 steps, towards 0.12 eV/Å. Atoms tagged 0 stayed where the potentials put them, and those tagged 2 moved as one body. The undoped stacks' and crystalline oxides' values were calculated beforehand in the DFT code, with the same PAW files. A threshold shift is the vacuum step of a blank, which is the same stack with a layer of HfO₂, less this stack's. The blank's layer has as many cations as this one. What HSE06 adds to the blank is taken from a blank with eight. No cell was tested for whether bonds still join the silica to the hafnia.", "check_against_measurements": "At this dose the method failed its check. With La, Al and Y, mean shifts from the blank were 0.165 V off, where predicting no shift gives 0.166, though the three came out in the measured order. From the stack with no layer, which wasn't the check's zero, they were 0.05 V off. The measured values were interpolated or scaled from other doses, and the other elements and quantities are unchecked at this one. Measured with Al alone, in other stacks: +40 mV for each 10¹⁴/cm² (Suarez-Segovia et al., IEEE Electron Device Letters), and +0.12 V for 0.56 nm of its oxide (Zheng et al., IEEE Transactions on Electron Devices, 2022). Measured with Mg alone, in other stacks: −0.2 V (Ritzenthaler et al., ICICDT 2015) and −0.5 V (Sato et al., VLSI Symposium 2008), both at unknown doses.", "limits": "There is no silicon channel, gate metal or fixed charge, and the layer was put at the interface by hand. The potentials have no explicit long-range electrostatics. PET-MAD's energies favour large dipoles more than r²SCAN's do, so it probably exaggerates differences between layers. The slab's free faces can set its gap. The melt's height is fixed by an assumed volume for each oxide, which the added thickness mostly repeats.", "note": "This is one small glass. Its step scatters from glass to glass by 0.6 to 1.2 V, depending on the layer, so only the mean of many is a prediction. A state's shares are as the DFT code divides it among the atoms, and another division would give other shares.", "zero_of_the_shifts": "The blank only adds HfO₂ to HfO₂, which should shift nothing, yet its vacuum step lies 0.21 ± 0.05 V from that of the stack with no layer, for an unknown cause. So the zero of these shifts is unsure by about that much, and those from the blank were mostly more negative than the measured ones. This layer's mean shift is negative from the blank and positive from the stack with no layer, so the calculation doesn't show which way it moves a threshold.", "threshold_shift_of_all_cells_V": {"mean": -0.054, "standard_error": 0.075, "cells": 126, "mean_from_the_stack_with_no_layer": 0.156}, "r2SCAN": {"vacuum_step_hafnia_less_silica_eV": -1.091, "slab_gap_eV": 4.039, "highest_filled_state_shares": {"O": 0.94, "Si": 0.0, "Hf": 0.05, "Al": 0.0, "Mg": 0.0}, "lowest_empty_state_shares": {"O": 0.39, "Si": 0.0, "Hf": 0.61, "Al": 0.0, "Mg": 0.0}, "threshold_shift_V": -0.237, "largest_force_left_eV_per_angstrom": 0.06, "dopants": {"Al": {"effective_coordination_number": 3.93, "oxygen_bond_angstrom": 1.753, "share_of_its_oxygens_on_Si": 0.43, "share_of_its_oxygens_on_Hf": 0.57}, "Mg": {"effective_coordination_number": 3.78, "oxygen_bond_angstrom": 1.949, "share_of_its_oxygens_on_Si": 0.57, "share_of_its_oxygens_on_Hf": 0.43}}, "Si_O_Si_bridges": 43, "oxygens_on_one_Si": 10, "O_O_bonds": 0}, "structure_from_the_learned_potentials": {"cell_angstrom": [10.5, 10.5, 27.0], "elements": "O Si O O Si O O O Si O O O Si Si O O Si O O Si Si Si O O O O O O O Si Si O O Si O Si Si O Si O O O O O O O Si O O Si O Si O Si O Si O O O Si O O O Si O O Si Si O O O O O O Hf O O Hf O Hf O Hf O O Hf O O O O O O Hf O O Hf Hf O O Hf O Hf O O O O O O Hf Hf Hf O Hf O Hf Hf O Hf O O O O Hf O O O Hf Hf O O Hf O O O Hf O O Hf O O O Hf O O O Al Mg O O O Al O Mg O", "tags": "111010011110011110000000011011011100110100001000111110100110100100001011222122221211212122112121111122112111112221121122112212211222121112221221111111111", "positions_angstrom": [[0.725, 8.458, 12.227], [0.19, 9.904, 11.6], [5.999, 6.174, 8.964], [5.727, 4.44, 7.14], [4.753, 8.197, 11.358], [9.86, 3.636, 5.741], [4.069, 10.345, 7.479], [7.763, 8.225, 10.409], [2.292, 1.128, 15.176], [6.806, 3.727, 9.455], [8.003, 4.616, 14.055], [3.89, 1.062, 5.137], [5.192, 7.603, 5.925], [5.527, 0.687, 10.895], [0.997, 4.622, 9.616], [3.285, 5.688, 8.889], [1.69, 5.993, 9.066], [2.062, 2.992, 5.489], [9.553, 6.292, 5.899], [6.739, 4.906, 8.298], [4.602, 10.347, 5.934], [10.162, 10.208, 6.367], [0.714, 2.523, 7.677], [4.682, 3.587, 5.053], [3.867, 2.398, 7.395], [7.673, 8.432, 13.139], [1.683, 0.198, 11.463], [0.279, 1.008, 5.569], [8.763, 2.051, 9.053], [8.709, 8.808, 9.246], [3.622, 2.554, 5.776], [4.32, 7.966, 9.824], [4.248, 1.362, 11.652], [7.509, 7.47, 11.832], [6.201, 0.14, 6.102], [4.479, 6.776, 8.768], [1.867, 7.358, 11.812], [0.431, 2.052, 10.127], [4.22, 1.172, 8.421], [2.966, 1.24, 9.46], [7.399, 4.626, 5.165], [4.439, 8.884, 5.227], [8.222, 4.952, 7.612], [5.248, 6.187, 5.13], [5.528, 1.012, 9.294], [1.017, 6.368, 7.606], [5.783, 4.693, 5.548], [9.318, 7.638, 8.234], [1.644, 2.077, 14.048], [0.856, 3.496, 10.747], [3.357, 8.108, 12.217], [2.705, 1.379, 11.062], [9.685, 0.261, 12.467], [8.778, 4.847, 6.065], [5.452, 9.672, 11.414], [7.301, 9.563, 6.604], [8.658, 9.953, 5.826], [2.258, 2.96, 11.456], [3.448, 0.305, 18.385], [10.303, 7.266, 6.99], [7.01, 1.344, 11.085], [10.142, 0.188, 7.921], [4.367, 7.405, 7.295], [7.743, 2.628, 10.19], [7.586, 9.566, 8.207], [0.325, 8.695, 6.336], [10.347, 1.604, 8.688], [0.586, 2.57, 6.061], [8.316, 3.231, 11.577], [6.732, 8.081, 6.202], [9.921, 9.551, 10.128], [5.876, 7.147, 11.838], [8.868, 9.396, 19.933], [5.368, 6.673, 20.132], [1.869, 8.147, 21.518], [4.978, 7.078, 15.202], [3.61, 1.751, 21.942], [0.115, 0.311, 20.412], [5.361, 4.144, 19.936], [0.115, 5.56, 20.419], [1.793, 5.162, 16.939], [5.37, 8.146, 21.522], [3.976, 4.42, 17.798], [0.218, 2.764, 18.067], [7.116, 0.309, 20.419], [2.327, 7.152, 15.365], [7.114, 1.749, 21.947], [7.837, 3.365, 16.373], [0.118, 9.442, 21.885], [1.866, 6.672, 20.13], [6.793, 1.946, 14.031], [1.709, 4.096, 13.512], [1.865, 1.423, 20.126], [3.405, 4.386, 14.486], [8.862, 2.896, 21.523], [1.712, 9.56, 17.7], [5.775, 9.613, 15.627], [8.708, 9.857, 15.91], [7.564, 8.553, 15.114], [8.441, 6.175, 11.818], [1.863, 2.895, 21.519], [7.121, 9.442, 21.895], [7.214, 2.475, 18.744], [7.172, 10.253, 18.293], [3.618, 7.003, 21.942], [3.687, 8.764, 17.092], [0.023, 10.494, 18.313], [5.262, 10.219, 17.631], [8.872, 3.347, 18.062], [5.83, 3.438, 17.751], [0.115, 1.748, 21.943], [3.616, 5.56, 20.417], [8.867, 6.673, 20.131], [3.809, 5.541, 15.917], [2.042, 3.414, 17.798], [8.865, 1.426, 20.13], [0.4, 6.378, 15.978], [0.301, 8.061, 17.389], [3.62, 9.445, 21.893], [0.119, 7.0, 21.946], [0.056, 4.043, 12.048], [8.917, 9.223, 17.775], [5.373, 9.393, 19.937], [5.366, 1.422, 20.133], [9.01, 6.959, 15.233], [8.869, 8.146, 21.52], [7.115, 5.558, 20.42], [9.547, 5.278, 17.26], [5.38, 1.593, 16.85], [3.615, 0.309, 20.416], [7.106, 4.191, 21.896], [1.872, 9.394, 19.932], [0.392, 4.918, 14.637], [5.362, 2.897, 21.521], [7.528, 7.685, 17.071], [2.58, 2.158, 16.423], [3.733, 8.613, 15.151], [8.857, 4.145, 19.938], [7.12, 6.999, 21.947], [1.863, 4.144, 19.936], [7.798, 5.726, 16.392], [0.108, 4.191, 21.893], [3.611, 4.194, 21.894], [7.078, 5.138, 18.24], [6.986, 3.469, 14.824], [5.423, 0.976, 14.94], [5.825, 4.546, 15.841], [3.631, 0.286, 14.632], [1.93, 5.922, 12.493], [8.852, 4.666, 12.514], [1.567, 10.305, 15.862], [8.212, 1.414, 12.74], [1.603, 7.165, 10.184]]}, "structure_after_r2SCAN": {"cell_angstrom": [10.5, 10.5, 27.0], "elements": "O Si O O Si O O O Si O O O Si Si O O Si O O Si Si Si O O O O O O O Si Si O O Si O Si Si O Si O O O O O O O Si O O Si O Si O Si O Si O O O Si O O O Si O O Si Si O O O O O O Hf O O Hf O Hf O Hf O O Hf O O O O O O Hf O O Hf Hf O O Hf O Hf O O O O O O Hf Hf Hf O Hf O Hf Hf O Hf O O O O Hf O O O Hf Hf O O Hf O O O Hf O O Hf O O O Hf O O O Al Mg O O O Al O Mg O", "tags": "111010011110011110000000011011011100110100001000111110100110100100001011222122221211212122112121111122112111112221121122112212211222121112221221111111111", "positions_angstrom": [[0.839, 8.387, 12.211], [0.286, 9.815, 11.582], [5.998, 6.169, 8.962], [5.727, 4.44, 7.14], [4.871, 8.22, 11.316], [9.86, 3.636, 5.741], [4.069, 10.345, 7.479], [7.766, 8.216, 10.353], [3.007, 1.03, 15.018], [6.805, 3.735, 9.453], [8.433, 4.715, 13.994], [3.89, 1.062, 5.137], [5.192, 7.603, 5.925], [5.609, 0.704, 10.852], [1.018, 4.615, 9.602], [3.303, 5.672, 8.874], [1.71, 5.985, 9.052], [2.062, 2.992, 5.489], [9.553, 6.292, 5.899], [6.739, 4.906, 8.298], [4.602, 10.347, 5.934], [10.162, 10.208, 6.367], [0.714, 2.523, 7.677], [4.682, 3.587, 5.053], [3.867, 2.398, 7.395], [8.006, 8.27, 13.035], [1.743, 0.151, 11.428], [0.279, 1.008, 5.569], [8.763, 2.055, 8.974], [8.729, 8.813, 9.227], [3.622, 2.554, 5.776], [4.383, 7.983, 9.805], [4.322, 1.337, 11.613], [7.614, 7.393, 11.742], [6.201, 0.14, 6.102], [4.479, 6.776, 8.768], [2.021, 7.34, 11.778], [0.419, 2.045, 10.135], [4.22, 1.172, 8.421], [2.976, 1.181, 9.45], [7.399, 4.626, 5.165], [4.439, 8.884, 5.227], [8.222, 4.952, 7.612], [5.248, 6.187, 5.13], [5.559, 1.045, 9.258], [1.017, 6.368, 7.606], [5.783, 4.693, 5.548], [9.318, 7.638, 8.234], [2.312, 1.952, 13.887], [0.93, 3.477, 10.729], [3.482, 8.137, 12.174], [2.776, 1.323, 11.056], [9.81, 0.149, 12.498], [8.778, 4.847, 6.065], [5.593, 9.683, 11.355], [7.301, 9.563, 6.604], [8.658, 9.953, 5.826], [2.368, 2.932, 11.341], [4.226, 0.127, 18.238], [10.303, 7.266, 6.99], [7.079, 1.394, 11.042], [10.142, 0.188, 7.921], [4.367, 7.405, 7.295], [7.79, 2.658, 10.13], [7.586, 9.566, 8.207], [0.325, 8.695, 6.336], [10.347, 1.604, 8.688], [0.586, 2.57, 6.061], [8.517, 3.238, 11.446], [6.732, 8.081, 6.202], [9.962, 9.512, 10.128], [5.966, 7.168, 11.85], [9.672, 9.181, 19.781], [6.172, 6.458, 19.981], [2.673, 7.932, 21.366], [5.617, 6.945, 15.042], [4.414, 1.536, 21.79], [0.919, 0.096, 20.26], [6.166, 3.929, 19.784], [0.919, 5.345, 20.267], [2.549, 5.089, 16.825], [6.175, 7.931, 21.371], [4.685, 4.326, 17.786], [0.981, 2.688, 17.885], [7.92, 0.094, 20.268], [2.971, 7.108, 15.219], [7.918, 1.534, 21.795], [8.544, 3.332, 16.172], [0.922, 9.227, 21.734], [2.67, 6.458, 19.978], [7.245, 1.986, 13.921], [2.199, 4.019, 13.405], [2.669, 1.208, 19.974], [3.929, 4.413, 14.268], [9.666, 2.681, 21.371], [2.517, 9.407, 17.573], [6.509, 9.513, 15.503], [9.486, 9.771, 15.781], [8.316, 8.492, 14.984], [8.479, 6.061, 11.572], [2.667, 2.68, 21.368], [7.926, 9.228, 21.744], [8.018, 2.338, 18.556], [7.968, 10.109, 18.16], [4.422, 6.788, 21.79], [4.434, 8.597, 16.946], [0.818, 10.354, 18.17], [6.061, 10.05, 17.506], [9.617, 3.249, 17.856], [6.553, 3.315, 17.68], [0.919, 1.533, 21.791], [4.42, 5.345, 20.265], [9.671, 6.458, 19.98], [4.48, 5.423, 15.774], [2.805, 3.307, 17.644], [9.669, 1.211, 19.978], [1.136, 6.295, 15.865], [1.047, 7.929, 17.284], [4.424, 9.23, 21.742], [0.924, 6.785, 21.795], [0.254, 4.035, 12.087], [9.731, 9.112, 17.626], [6.178, 9.178, 19.785], [6.17, 1.207, 19.981], [9.776, 6.897, 15.073], [9.673, 7.932, 21.368], [7.92, 5.343, 20.269], [10.274, 5.229, 17.148], [6.128, 1.447, 16.796], [4.42, 0.094, 20.264], [7.91, 3.976, 21.745], [2.676, 9.179, 19.781], [0.995, 4.674, 14.702], [6.166, 2.682, 21.37], [8.233, 7.595, 16.872], [3.375, 2.092, 16.22], [4.421, 8.498, 15.002], [9.661, 3.93, 19.787], [7.924, 6.784, 21.796], [2.667, 3.929, 19.784], [8.563, 5.638, 16.219], [0.912, 3.976, 21.741], [4.415, 3.979, 21.742], [7.853, 4.986, 18.087], [7.52, 3.456, 14.744], [6.066, 0.887, 14.903], [6.368, 4.383, 15.778], [4.33, 0.174, 14.453], [2.166, 5.89, 12.416], [9.08, 4.676, 12.371], [2.324, 10.216, 15.762], [8.478, 1.448, 12.556], [1.673, 7.165, 10.16]]}, "run_times": ["melt and quench of 2 cells with the learned potential PET-MAD, 64 runs (153 atoms): 1,910 to 5,342 s each on 4 vCPUs (AMD EPYC, Intel Xeon).", "r²SCAN relaxation, 128 runs (153 atoms): 105 to 599 s each on 16 vCPUs (AMD EPYC, Intel Xeon).", "HSE06 single point, 3 runs (153 atoms): 315 to 392 s each on 16 vCPUs (AMD EPYC)."]}